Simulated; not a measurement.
{"formula": "Cu2FeInTe4", "space_group": "I-4", "property": "Bader charges", "method": {"name": "r²SCAN+rVV10, with Bader's analysis of the density", "program": "our DFT code", "known_error": "In our tests on over 100 crystals, our DFT code's and VASP's mean charges of an element differed by 0.01 e in the median, and by about 0.3 e at most, in perchlorates, where our DFT code's match a calculation with all the electrons."}, "notes": ["A Bader charge is not an oxidation state: in a salt it's usually smaller, and in an alloy it also counts how the atoms share the space.", "Our own script averages the atoms' charges, and gives any maximum of the density on a bond between two like atoms of a non-metal or metalloid to those atoms.", "The values leave out spin–orbit coupling.", "The remaining notes are on the crystal's structure and ground state.", "r²SCAN+rVV10 can choose the wrong magnetic order, or give one to a crystal that really has none."], "caution": "The crystal's structure or ground state is in some doubt; see the notes after the results.", "structure": {"cell": {"a": 6.065, "c": 12.129}, "sites": [["Cu", "2a", 0, 0, 0], ["Cu", "2c", 0, 0.5, 0.25], ["Fe", "2b", 0, 0, 0.5], ["In", "2d", 0, 0.5, 0.75], ["Te", "8g", 0.2345, 0.2702, 0.382]], "relaxed_in": "r²SCAN+rVV10", "starting_structure": "a calculated one from the Alexandria database"}, "values": {"mean_charges_e": {"Cu": 0.22, "Fe": 0.77, "In": 0.8, "Te": -0.5}, "mean_basin_volumes_Å3": {"Cu": 16.8, "Fe": 16.0, "In": 24.0, "Te": 37.4}}, "ground_state": {"method": "r²SCAN+rVV10", "program": "our DFT code", "energy_above_hull_meV_per_atom": 56, "magnetic_order": "antiferromagnetic"}, "notes_on_the_results": {"notes": ["The remaining notes are on the crystal's structure and ground state.", "Calculated moments can open a gap as narrow as this crystal's in one that is really a metal, as r²SCAN's do in TaSe₂, though a real gap may also be wider."]}, "run_times": {"this_property": ["Our DFT code, r²SCAN+rVV10 single point with Bader charges (16 atoms, 90 k-points, spin-polarised): 96 s on 16 vCPUs (AMD EPYC)."]}}